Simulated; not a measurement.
{"formula": "CsRbCd2Sb2", "space_group": "P-3m1", "property": "band gap", "method": {"name": "HSE06, without phonons or spin–orbit coupling, but for the values that name the coupling", "program": "dft", "known_error": "In our tests on 27 semiconductors to which it gave under 1 eV, HSE06 missed the measured gap by 0.2 eV on average."}, "notes": ["The change that spin–orbit coupling makes to the gap is from HSE06 made self-consistent with it.", "In our tests on 16 gaps under 4 eV, HSE06 with the coupling was 0.2 eV narrower than measured on average, and it can be 1 eV narrower in an ionic crystal.", "The remaining notes are on the crystal's structure and ground state.", "The ground state's two gaps alone don't show whether spin–orbit coupling has inverted the bands."], "structure": {"cell": {"a": 4.839, "c": 11.241}, "sites": [["Cs", "1a", 0, 0, 0], ["Rb", "1b", 0, 0, 0.5], ["Cd", "2d", "1/3", "2/3", 0.2628], ["Sb", "2d", "1/3", "2/3", 0.7405]], "relaxed_in": "r²SCAN+rVV10", "starting_structure": "a calculated one from the Open Quantum Materials Database"}, "values": {"band_gap_eV": 0.75, "gap_type": "direct", "valence_top_at": "Γ", "conduction_bottom_at": "Γ", "least_direct_gap_eV": 0.75, "band_gap_with_spin_orbit_eV": 0.53, "least_direct_gap_with_spin_orbit_eV": 0.53}, "ground_state": {"method": "r²SCAN+rVV10", "program": "dft", "energy_above_hull_meV_per_atom": 15, "band_gap_eV": 0.48, "band_gap_with_spin_orbit_eV": 0.29, "magnetic_order": "none"}, "run_times": {"this_property": ["HSE06 single point with band energies (6 atoms, 72 k-points, bands at 1 k-point): 26 s on 16 vCPUs (Intel Xeon).", "HSE06+SOC single point (6 atoms, 72 k-points): 3.0 min on 16 vCPUs (Intel Xeon).", "HSE06+SOC single point with band energies (6 atoms, 72 k-points, bands at 3 k-points): 3.9 min on 16 vCPUs (Intel Xeon).", "Together these used 2.0 vCPU-hours."]}}